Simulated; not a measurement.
{"formula": "Mg2TaN3", "space_group": "Cmc2_1", "property": "infrared spectrum", "method": {"name": "r²SCAN, from the harmonic vibrations at Γ and the Born charges", "program": "dft", "known_error": "In our tests of r²SCAN on 200 measured infrared and Raman lines of 41 crystals, half of the frequencies were within 1.6% and nine in ten within 7%, soft ones worst, but no intensity was compared with a measurement."}, "notes": ["By symmetry, the optical modes are 8A2, seen in Raman spectra alone; and 9A1 + 7B1 + 9B2, seen in both Raman and infrared spectra.", "Only a few kinds of bond are examined in naming a mode's motion, so it may also stretch others.", "The lines are at their harmonic, transverse frequencies. Stability away from Γ wasn't calculated. Intensities are areas, averaged over directions and for a mole of the formula as it's written. A relative one has the largest as 100, and is null where symmetry forbids the line. Brackets give the direction of the field that is absorbed. Only the main shares of the kinetic energy are given.", "The values leave out spin–orbit coupling.", "The remaining notes are on the crystal's structure and ground state.", "The gap in r²SCAN is typically 20 to 30% too narrow, by our tests."], "structure": {"cell": {"a": 10.123, "b": 5.94, "c": 5.259}, "sites": [["Mg", "8b", 0.1696, 0.1612, 0], ["Ta", "4a", 0, 0.3321, 0.4995], ["N", "4a", 0, 0.3498, 0.876], ["N", "8b", 0.1557, 0.176, 0.3994]], "relaxed_in": "r²SCAN", "starting_structure": "a calculated one from the Materials Project"}, "values": {"infrared_active_lines": 25, "strongest_line_cm-1": 729, "its_intensity_km_per_mol": 1461, "total_intensity_km_per_mol": 6173, "highest_polar_longitudinal_frequency_cm-1": 873, "lines": [{"frequency_cm-1": 136, "symmetry": "A2", "relative_intensity": null, "raman_active": true, "kinetic_energy": "Ta 82%"}, {"frequency_cm-1": 149, "symmetry": "A1 (∥ c)", "relative_intensity": 0, "raman_active": true, "kinetic_energy": "Ta 74%"}, {"frequency_cm-1": 192, "symmetry": "B2 (∥ b)", "relative_intensity": 0, "raman_active": true, "kinetic_energy": "Ta 90%"}, {"frequency_cm-1": 228, "symmetry": "A1 (∥ c)", "relative_intensity": 3, "raman_active": true, "kinetic_energy": "Mg 62%, Ta 27%"}, {"frequency_cm-1": 248, "symmetry": "B2 (∥ b)", "relative_intensity": 2, "raman_active": true, "kinetic_energy": "Mg 60%, Ta 21%, N 19%"}, {"frequency_cm-1": 252, "symmetry": "A2", "relative_intensity": null, "raman_active": true, "kinetic_energy": "Mg 72%, N 22%"}, {"frequency_cm-1": 269, "symmetry": "B1 (∥ a)", "relative_intensity": 0, "raman_active": true, "kinetic_energy": "Mg 89%"}, {"frequency_cm-1": 271, "symmetry": "A2", "relative_intensity": null, "raman_active": true, "kinetic_energy": "Mg 92%"}, {"frequency_cm-1": 300, "symmetry": "B1 (∥ a)", "relative_intensity": 5, "raman_active": true, "kinetic_energy": "Mg 67%, Ta 20%"}, {"frequency_cm-1": 301, "symmetry": "A1 (∥ c)", "relative_intensity": 4, "raman_active": true, "kinetic_energy": "Mg 76%, Ta 16%"}, {"frequency_cm-1": 322, "symmetry": "B2 (∥ b)", "relative_intensity": 5, "raman_active": true, "kinetic_energy": "Mg 93%"}, {"frequency_cm-1": 323, "symmetry": "A2", "relative_intensity": null, "raman_active": true, "kinetic_energy": "Mg 74%, N 23%"}, {"frequency_cm-1": 341, "symmetry": "A1 (∥ c)", "relative_intensity": 0, "raman_active": true, "kinetic_energy": "Mg 92%"}, {"frequency_cm-1": 343, "symmetry": "B1 (∥ a)", "relative_intensity": 0, "raman_active": true, "kinetic_energy": "Mg 86%"}, {"frequency_cm-1": 358, "symmetry": "B2 (∥ b)", "relative_intensity": 0, "raman_active": true, "kinetic_energy": "Mg 96%"}, {"frequency_cm-1": 430, "symmetry": "A2", "relative_intensity": null, "raman_active": true, "kinetic_energy": "N 71%, Mg 29%"}, {"frequency_cm-1": 440, "symmetry": "A1 (∥ c)", "relative_intensity": 51, "raman_active": true, "kinetic_energy": "N 75%, Mg 24%"}, {"frequency_cm-1": 444, "symmetry": "B1 (∥ a)", "relative_intensity": 2, "raman_active": true, "kinetic_energy": "N 89%"}, {"frequency_cm-1": 457, "symmetry": "B1 (∥ a)", "relative_intensity": 11, "raman_active": true, "kinetic_energy": "N 80%, Mg 20%"}, {"frequency_cm-1": 471, "symmetry": "A2", "relative_intensity": null, "raman_active": true, "kinetic_energy": "N 90%"}, {"frequency_cm-1": 487, "symmetry": "B2 (∥ b)", "relative_intensity": 8, "raman_active": true, "kinetic_energy": "N 91%"}, {"frequency_cm-1": 494, "symmetry": "A2", "relative_intensity": null, "raman_active": true, "kinetic_energy": "N 84%, Mg 16%"}, {"frequency_cm-1": 504, "symmetry": "B1 (∥ a)", "relative_intensity": 29, "raman_active": true, "kinetic_energy": "N 87%"}, {"frequency_cm-1": 527, "symmetry": "B2 (∥ b)", "relative_intensity": 18, "raman_active": true, "kinetic_energy": "N 79%, Mg 21%"}, {"frequency_cm-1": 537, "symmetry": "A1 (∥ c)", "relative_intensity": 4, "raman_active": true, "kinetic_energy": "N 84%"}, {"frequency_cm-1": 568, "symmetry": "A1 (∥ c)", "relative_intensity": 15, "raman_active": true, "kinetic_energy": "N 96%", "motion": "stretches Ta–N"}, {"frequency_cm-1": 611, "symmetry": "B2 (∥ b)", "relative_intensity": 18, "raman_active": true, "kinetic_energy": "N 94%", "motion": "stretches Ta–N"}, {"frequency_cm-1": 649, "symmetry": "A1 (∥ c)", "relative_intensity": 64, "raman_active": true, "kinetic_energy": "N 95%", "motion": "stretches Ta–N"}, {"frequency_cm-1": 676, "symmetry": "B2 (∥ b)", "relative_intensity": 74, "raman_active": true, "kinetic_energy": "N 93%", "motion": "stretches Ta–N"}, {"frequency_cm-1": 723, "symmetry": "A2", "relative_intensity": null, "raman_active": true, "kinetic_energy": "N 92%", "motion": "stretches Ta–N"}, {"frequency_cm-1": 729, "symmetry": "B1 (∥ a)", "relative_intensity": 100, "raman_active": true, "kinetic_energy": "N 92%", "motion": "stretches Ta–N"}, {"frequency_cm-1": 850, "symmetry": "A1 (∥ c)", "relative_intensity": 5, "raman_active": true, "kinetic_energy": "N 97%", "motion": "stretches Ta–N"}, {"frequency_cm-1": 860, "symmetry": "B2 (∥ b)", "relative_intensity": 3, "raman_active": true, "kinetic_energy": "N 99%", "motion": "stretches Ta–N"}]}, "ground_state": {"method": "r²SCAN", "program": "dft", "energy_above_hull_meV_per_atom": 53, "magnetic_order": "none"}, "notes_on_the_results": {"notes": ["The Born charges, as means over directions and each element's atoms, are 2.06 for Mg, 3.55 for Ta and −2.56 for N. A line's dipole needn't follow from the mean Born charges, since their principal values run from −4.46 to −1.14 for N.", "The remaining notes are on the crystal's structure and ground state.", "The crystal lies 53 meV per atom above another structure of this formula, one built by analogy with a form of Mg₂NbN₃, in space group C2/m."]}, "run_times": {"this_property": ["r²SCAN DFPT Γ-point phonons, permittivity and Born charges with their ground state (12 atoms, 72 k-points, further k-points of its own for the field's response): 50 s on 4 vCPUs (AMD EPYC 9R45)."]}}